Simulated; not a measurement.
{"formula": "SrGa2O(BO3)2", "space_group": "R32", "property": "Seebeck coefficient against doping and temperature", "of": {"carriers": "electrons"}, "method": {"name": "Boltzmann equation at a constant relaxation time, on r²SCAN's bands with spin–orbit coupling", "program": "The DFT code and BoltzTraP2 26.3.1", "known_error": "In our only tests with gaps over 1 eV in r²SCAN, on three oxides and TiCoSb, whose gaps reach 2.2 eV, it fell short of all 14 measured coefficients, typically by a third. Our checks add no k-points between the lines that a note describes, so a value can occasionally be off by several times what they show, above all where many bands cross near an edge, as in a supercell."}, "notes": ["Each mass is that of one parabolic band with as many electrons and the same conductivity or Seebeck coefficient.", "The values without an axis are for grains of all orientations side by side.", "While one sign of carrier conducts, the coefficient depends on how the relaxation time changes with energy, and not on its length. The second set of values has scattering in proportion to the density of states, which in doped crystals missed measurements by more, nearly always falling short, and sometimes had the wrong sign.", "The highest power factor is sought among the dopings of 10¹⁷ to 10²¹ per cm³ that give the coefficient the carriers' own sign, and leave the Fermi level within 0.5 eV of the gap.", "Doping only moves the Fermi level in the static crystal's bands, which is crude at 10²¹ per cm³. Phonon drag and polarons are left out, and whether the crystal can be so doped or so heated isn't calculated.", "The remaining notes are on the crystal's structure and ground state.", "The gap in r²SCAN is typically 20 to 30% too narrow, by our tests."], "caution": "Some of these results are doubtful; see the notes after them.", "structure": {"cell": {"a": 4.938, "c": 24.954}, "sites": [["Sr", "3a", 0, 0, 0], ["Ga", "6c", 0, 0, 0.4301], ["B", "6c", 0, 0, 0.2659], ["O", "3b", 0, 0, 0.5], ["O", "18f", 0.0384, 0.7434, 0.2685]], "relaxed_in": "r²SCAN", "starting_structure": "a calculated one from the Alexandria database"}, "values": {"net_doping_per_cm3": [1e+18, 1e+19, 1e+20, 1e+21], "seebeck_coefficient_microvolt_per_K": {"300 K": [-417, -225, -75, null], "600 K": [-507, -311, -134, null], "900 K": [-560, -363, -177, null]}, "seebeck_coefficient_with_scattering_by_density_of_states_microvolt_per_K": {"300 K": [-373, -184, -50, null], "600 K": [-461, -266, -97, null], "900 K": [-512, -316, -134, null]}, "seebeck_coefficient_by_axis_microvolt_per_K": {"a": {"300 K": [-417, -225, -75, null], "600 K": [-507, -311, -134, null], "900 K": [-561, -364, -178, null]}, "c": {"300 K": [-418, -226, -75, null], "600 K": [-508, -312, -134, null], "900 K": [-560, -363, -177, null]}}, "conductivity_over_relaxation_time_1e18_per_ohm_m_s": {"300 K": [0.05, 0.5, 4.9, null], "600 K": [0.049, 0.49, 4.8, null], "900 K": [0.048, 0.48, 4.7, null]}, "conductivity_over_relaxation_time_by_axis_1e18_per_ohm_m_s": {"a": {"300 K": [0.05, 0.49, 4.8, null], "600 K": [0.048, 0.48, 4.7, null], "900 K": [0.047, 0.47, 4.6, null]}, "c": {"300 K": [0.051, 0.51, 5.0, null], "600 K": [0.05, 0.5, 4.9, null], "900 K": [0.049, 0.49, 4.8, null]}}, "fermi_level_above_the_conduction_band_bottom_eV": {"300 K": [-0.06, 0.01, 0.13, null], "600 K": [-0.18, -0.05, 0.12, null], "900 K": [-0.31, -0.13, 0.09, null]}, "conductivity_mass_in_electron_masses": {"300 K": [0.56, 0.56, 0.58, null], "600 K": [0.58, 0.58, 0.59, null], "900 K": [0.59, 0.59, 0.6, null]}, "seebeck_mass_in_electron_masses": {"300 K": [0.55, 0.55, 0.56, null], "600 K": [0.56, 0.56, 0.56, null], "900 K": [0.56, 0.56, 0.56, null]}, "highest_power_factor_over_relaxation_time_1e10_W_per_m_K2_s": {"300 K": 3.1, "600 K": 8.6, "900 K": 15}, "doping_at_that_power_factor_per_cm3": {"300 K": 4e+19, "600 K": 1e+20, "900 K": 2e+20}, "seebeck_coefficient_at_that_power_factor_microvolt_per_K": {"300 K": -133, "600 K": -134, "900 K": -137}, "gap_of_these_bands_eV": 4.53}, "ground_state": {"method": "r²SCAN", "program": "dft", "energy_above_hull_meV_per_atom": 46, "magnetic_order": "none"}, "notes_on_the_results": {"notes": ["The bands have a gap of 4.53 eV, against a gap of 4.53 eV without spin–orbit coupling.", "Within 0.3 eV of their bottom, the conduction bands have minima at Γ (one valley).", "The sums count the calculated bands' states within 1.2 eV of the band edges, with BoltzTraP2's limit on the Fermi function's argument (fd._FD_XMAX) set to 60. For the second set, our script finds the mean squared velocity at each energy in bins of 0.005 meV, on up to eight randomly shifted k-meshes.", "BoltzTraP2 interpolated the bands from 239 k-points that symmetry leaves distinct, and misses further points near the edges by about 1 meV. The crystal's lattice planes lie up to 8.3 Å apart, so each k-point near a band edge was put on a line of 16 across the zone, at right angles to those planes. As a check, the sums were repeated with lines of half as many, and with a Fourier series that is smoother from one line to the next, each time with other random shifts. That changes the given tables of Seebeck coefficients and conductivities by 1% or less, with a coefficient's size taken as at least 86 μV/K and at most 500.", "A null Seebeck coefficient at one doping is where the Fermi level would lie over 0.5 eV beyond the gap, which wasn't calculated.", "The remaining notes are on the crystal's structure and ground state.", "Another structure of this formula, a measured one (COD 6000027) in space group Cmcm, lies 40 meV per atom below the crystal."]}, "run_times": {"this_property": ["r²SCAN+SOC single point with band energies, 3 runs (12 atoms, 64 k-points): from 15 s (bands at 16 k-points) to 30 s (bands at 62 k-points) on 16 vCPUs (Intel Xeon), summing to 64 s.", "r²SCAN+SOC single point with band energies (12 atoms, 64 k-points, bands at 172 k-points): 5.4 min on 4 vCPUs (Intel Xeon).", "BoltzTraP2, band interpolation and Boltzmann transport, 3 runs (12 atoms, 16 bands): from 17 s to 23 s (both of those: 239 irreducible k-points) on 4 vCPUs (AMD EPYC), summing to 57 s.", "BoltzTraP2, band interpolation and search for valleys (12 atoms, 16 bands, 73 irreducible k-points): 4 s on 4 vCPUs (AMD EPYC).", "Together these used 43 vCPU-minutes."]}}